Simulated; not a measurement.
{"formula": "SrAlSn2", "space_group": "P2_1/m", "property": "Mössbauer parameters", "of": {"nucleus": "119Sn"}, "method": {"name": "r²SCAN", "program": "dft", "known_error": "In our tests its isomer shifts missed 27 measured ones by 0.12 mm/s on average, and its splittings were typically a quarter off, and too large for tin(II)."}, "notes": ["The parameters are for atoms at rest. Velocities are for the γ ray of 23.87 keV. The splitting has the sign of eQVzz, for the excited level's tabulated quadrupole moment Q of −132 mb (Stone, IAEA, INDC(NDS)-0833, 2021). A site's number counts its element's sites in the structure's order.", "The isomer shift is against CaSnO₃ or SnO₂, from the density at the nucleus by a straight line that is fitted to the measured shifts of 27 sites. How well it ranks similar crystals hasn't been tested.", "Spin–orbit coupling is left out, which can move the gradients at and beside Sn. In our tests it moved some heavy elements' by next to nothing, and Bi's in Bi₂Se₃ by over half.", "Where the asymmetry is near 1, the signs and Vzz's axis say little."], "caution": "The crystal's structure or ground state is in some doubt; see the notes after the results.", "structure": {"cell": {"a": 5.346, "b": 4.667, "c": 9.682, "beta": 105.75}, "sites": [["Sr", "2e", 0.0792, 0.25, 0.2122], ["Al", "2e", 0.3106, 0.25, 0.6431], ["Sn", "2e", 0.567, 0.25, 0.9257], ["Sn", "2e", 0.7498, 0.25, 0.5116]], "relaxed_in": "r²SCAN", "starting_structure": "a calculated one from the Alexandria database"}, "values": {"sites": {"Sn1": {"isomer_shift_mm_per_s": 2.02, "quadrupole_splitting_mm_per_s": 1.16, "Vzz_1e21_V_per_m2": -13.0, "asymmetry": 0.67, "Vzz_axis": "at 44° to its shortest bond (to Al)"}, "Sn2": {"isomer_shift_mm_per_s": 2.27, "quadrupole_splitting_mm_per_s": -1.26, "Vzz_1e21_V_per_m2": 13.7, "asymmetry": 0.84, "Vzz_axis": "along a"}}, "mean_isomer_shift_mm_per_s": 2.14}, "ground_state": {"method": "r²SCAN", "program": "dft", "energy_above_hull_meV_per_atom": 71, "magnetic_order": "none"}, "notes_on_the_results": {"notes": ["By Löwdin's projections, Sn1's valence shell holds 1.33 s and 2.86 p electrons, of which the p orbital along the axis of Vzz holds 1.09 electrons, and the two across it 0.88 each on average; Sn2's valence shell holds 1.37 s and 2.70 p electrons, of which the p orbital along the axis of Vzz holds 0.79 electrons, and the two across it 0.96 each on average. These counts move charge from anions to cations, so they compare only between sites with like neighbours, and to about 0.03 electron. In our tests such counts followed large changes of a gradient, but not always those of about 10%. In a few test crystals an s electron was worth about +3.6 mm/s of shift, and a p electron −0.4.", "The remaining notes are on the crystal's structure and ground state.", "The crystal's relaxation moved far from the starting structure."]}, "run_times": {"this_property": ["r²SCAN single point with electric field gradients, 2 runs (8 atoms): 14 s (858 k-points) and 26 s (1,800 k-points) on 16 vCPUs (AMD EPYC).", "r²SCAN single point (8 atoms, 378 k-points): 11 s on 16 vCPUs (AMD EPYC).", "Together these used 14 vCPU-minutes."]}}